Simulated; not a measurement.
{"formula": "Ta4VSi3", "space_group": "I4/mcm", "property": "optical response and colour of a metal", "method": {"name": "r²SCAN", "program": "dft", "known_error": "In our tests on 21 metals, its reflectance near 633 nm missed the measured one by 4 percentage points in the median, but by 19 to 28 in copper, TiN and AuAl₂, and in an earlier test by 38 in VN."}, "notes": ["The spectrum is that of independent particles, without local fields or spin–orbit coupling. The free electrons' damping isn't calculated, but taken as 0.1 eV. The transitions between bands are smeared by 0.1 eV, and their lifetimes, which would smooth peaks and dips, are left out.", "A reflectance is a flat surface's at normal incidence, and the colour is that of its mirror reflection in daylight. They and ε are means over polarisations. The film is free-standing and has that mean ε, and the sunlight is AM1.5G. The sphere is far smaller than the wavelength, and a value for a range is a mean over photon energy.", "The lowest plasmon is taken as the first energy at which ε₁ rises through zero with an ε₂ under 2, or under 5 if that zero is sharp. The strongest peak of energy loss can lie far higher. Over 8 eV ε₁ often grazes zero, so the plasmon can be many eV wide, and another zero could have counted. Its energy hasn't been tested against measurement."], "values": {"unscreened_plasma_energy_of_free_electrons_eV": 2.73, "least_unscreened_plasma_energy_over_polarisations_eV": 2.66, "polarisation_of_plasmon_and_onset": "none, as they are those of the mean ε", "lowest_plasmon_eV": 20.97, "interband_onset_eV": null, "reflectance_percent": {"450 nm": 53, "550 nm": 54, "633 nm": 57, "650 nm": 57}, "permittivity_at_633_nm": {"ε1": 3.4, "ε2": 27}, "interband_ε2": {"0.5 eV": 75, "0.75 eV": 47, "1 eV": 37, "1.25 eV": 28, "1.5 eV": 26, "2 eV": 26, "3 eV": 16, "5 eV": 12}, "colour_CIELAB": {"L*": 79, "a*": 2, "b*": 2, "C*": 3}, "sunlight_absorbed_by_an_opaque_piece_percent": 43, "daylight_through_a_10_nm_film_percent": 19, "width_of_hyperbolic_range_eV": 0.0, "absorption_of_a_small_sphere_in_water_um2_per_um3": {"400 to 700 nm": 12, "700 to 1350 nm": 4.4}, "mean_interband_ε2_from_800_to_2500_nm": 39}, "structure": {"cell": {"a": 9.902, "c": 4.938}, "sites": [["Ta", "16k", 0.0782, 0.22, 0], ["V", "4b", 0, 0.5, 0.25], ["Si", "4a", 0, 0, 0.25], ["Si", "8h", 0.1581, 0.6581, 0]], "relaxed_in": "r²SCAN", "starting_structure": "a calculated one, made by putting other elements into a structure from the Materials Project or the Crystallography Open Database and relaxing it with the learned potential PET-OMat"}, "ground_state": {"method": "r²SCAN", "program": "dft", "energy_above_hull_meV_per_atom": 43, "magnetic_order": "none"}, "notes_on_the_results": {"notes": ["The free electrons' plasma energy is 2.73 eV (2.7 across c and 2.9 along c). The mean ε₁ first rises through zero at 0.80 eV, but with an ε₂ of 46 that is too damped to count as a plasmon. The lowest zero that is sharp, or has little loss, is the plasmon at 20.97 eV.", "The mean ε₂ of the transitions between bands is already over 1 at 0.3 eV, the lowest energy that is looked at, so no onset is given. A clear window, in which it stays under 1 just above the plasmon, is looked for only where the plasmon lies under 5 eV.", "At 633 nm, depending on the polarisation, it reflects 58% across c and 54% along c, a contrast of 4 points.", "The absorption of a small sphere of it in water has no strong, clear peak between 0.5 and 5 eV, but rises to 42 μm² per μm³ by 5 eV. The sphere's plasmon needs ε₁ near −3.5 and a small ε₂.", "From 0.77 eV to 1.35 eV, ε₁ is negative for one polarisation and positive for another, and that is the widest of several such stretches. But to count as hyperbolic it has to be larger in size than ε₂ in both, and no such range is 0.05 eV wide. Within that stretch it comes nearest at 1.12 eV, where ε is 5.4 + 32i across c and −5.4 + 33i along c.", "The remaining notes are on the crystal's structure and ground state.", "The crystal lies 43 meV per atom above another structure of this formula, one from our own calculations in space group I4/mcm too but with its atoms arranged differently."]}, "run_times": {"this_property": ["r²SCAN single point with independent-particle optics (16 atoms, 320 k-points, 80-point k-mesh for the optics, 202 bands, k·p interpolation between the k-points): 1.7 min on 4 vCPUs (AMD EPYC)."]}}